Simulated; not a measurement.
{"formula": "AgTaO3", "space_group": "R3c", "property": "an insulator's quasiparticle gap, as photoemission measures it", "method": {"name": "G₀W₀, starting from the crystal as relaxed in r²SCAN", "program": "dft", "settings": {"start": "HSE06"}, "as_run": ["G₀W₀ from HSE06, by the DFT code, on the structure that r²SCAN relaxed in the DFT code, with the screening's full dependence on frequency and without spin–orbit coupling or phonons."], "by_quantity": ["band gap, least direct gap: G₀W₀ from HSE06"], "in_general": "One step of many-body perturbation theory corrects a starting functional's band edges for screened exchange and correlation. Excitons, phonons and spin–orbit coupling, which usually lower absorption edges, are left out. Started from r²SCAN it averaged 0.1 eV above 24 simple solids' measured gaps, and started from HSE06 0.3, scattering by 0.2. Those tests extrapolated the basis, where this calculation takes the DFT code's correction for it, and their errors needn't hold where compact d or f levels form a band edge. The DFT code calculates the quasiparticle levels. Our own scripts extrapolate them in k-points, apply the DFT code's correction for the incomplete basis, interpolate the corrections onto the crystal's denser bands, and for heavy atoms may estimate spin–orbit coupling from its effect in r²SCAN."}, "notes": ["G₀W₀ from HSE06, by the DFT code, on the structure that r²SCAN relaxed in the DFT code, with the screening's full dependence on frequency and without spin–orbit coupling or phonons."], "caution": "Some of these results are doubtful; see the notes after them.", "structure": {"cell": {"a": 5.522, "c": 13.766}, "sites": [["Ag", "6a", 0, 0, 0], ["Ta", "6a", 0, 0, 0.2511], ["O", "18b", -0.0006, 0.4417, 0.4982]], "relaxed_in": "r²SCAN", "starting_structure": "a measured one from the Crystallography Open Database"}, "values": {"band_gap_by_G₀W₀_from_HSE06_in_eV": 4.14, "least_direct_gap_by_G₀W₀_from_HSE06_in_eV": 4.29, "excess_of_the_least_direct_gap_over_the_band_gap_by_G₀W₀_from_HSE06_in_eV": 0.15}, "notes_on_the_results": {"notes": ["Band gap by G₀W₀: 4.14 eV, indirect, from Γ to the zone-boundary point k = (0, 0.5, 1). The least direct gap is 4.29 eV, at Γ. In r²SCAN the valence-band top lies elsewhere, at a point near k = (0.53, 0, 0.11). G₀W₀ puts the band there 0.16 eV below its own top. Here k is in the reciprocal axes of the conventional cell.", "In HSE06, G₀W₀'s two edge states lie 3.57 eV apart. With bare exact exchange in place of HSE06's exchange and correlation they would lie 12.7 eV apart, so screening takes back 8.5 eV. The quasiparticles' weights Z are 0.78 at the top and 0.83 at the bottom.", "Convergence: 64 k-points, with the screening and the empty bands cut off at 100 eV, give an unconverged 3.71 eV between the final edge states. Extrapolating the mesh, from 16 and 64 points, changes that by +0.01 eV. The DFT code's own correction for the incomplete basis, taken from two further runs on that finer mesh, one without it and one with it and with the program's own choice of bands and screening cutoff, changes those states' separation by +0.41 eV. The numerical error is about ±0.25 eV, mostly from the basis. That error's share from the basis isn't measured for this crystal, but is taken as 40% of the correction, and at least 0.25 eV.", "The compact d levels of Ag converge very slowly with the basis in GW, so where they form a band edge, the gap rests on the DFT code's correction for that basis, and may be off by a few tenths of an eV. Spin–orbit coupling narrows r²SCAN's gap by 0.06 eV."], "on_the_method": {"caveats": ["The compact d levels of Ag converge very slowly with the basis in GW, so where they form a band edge, the gap rests on the DFT code's correction for that basis, and may be off by a few tenths of an eV.", "The numerical error is about ±0.25 eV, mostly from the basis. That error's share from the basis isn't measured for this crystal, but is taken as 40% of the correction, and at least 0.25 eV."], "uncertainty_of_the_calculation": {"band gap": "0.25 eV"}}}, "run_times": {"this_calculation": ["G₀W₀@HSE06 quasiparticle energies with their ground state (10 atoms, 16 k-points, 325 bands, 100 eV screening cutoff): 19 s on 4 vCPUs (AMD EPYC).", "G₀W₀@HSE06 quasiparticle energies with their ground state (10 atoms, 4×4×4 k-mesh, 325 bands, 100 eV screening cutoff): 38 s on 16 vCPUs (Intel Xeon).", "G₀W₀@HSE06 quasiparticle energies without the basis correction, with their ground state (10 atoms, 4×4×4 k-mesh, 325 bands, 100 eV screening cutoff): 4.6 min on 4 vCPUs (Intel Xeon).", "G₀W₀@HSE06 quasiparticle energies with the basis correction, with their ground state (10 atoms, 4×4×4 k-mesh, 246 bands, 100 eV screening cutoff): 2.8 min on 4 vCPUs (Intel Xeon).", "r²SCAN single point with band energies, 2 runs (10 atoms, 4×4×4 k-mesh): 4 s (bands at 7 k-points) and 6 s (bands at 2 k-points) on 4 vCPUs (AMD EPYC).", "r²SCAN+SOC single point with band energies (10 atoms, 4×4×4 k-mesh, with a search for the band edges over many further k-points): 14 s on 16 vCPUs (AMD EPYC).", "Together these used 45 vCPU-minutes."]}}